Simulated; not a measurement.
{"formula": "Sc2Mg2Ag", "space_group": "I4/mmm", "property": "plasma frequency and Fermi velocity", "method": {"name": "r²SCAN", "program": "The DFT code and BoltzTraP2 26.3.1", "known_error": "In our tests on 28 metals, its plasma frequencies missed the measured ones by 13% in the median and were mostly too high, most of all in the magnets Fe and FeSn, at 1.7 and 2.6 times the measured."}, "notes": ["BoltzTraP2 interpolated the bands from 456 irreducible k-points. The sums over the Fermi surface are at 300 K, without spin–orbit coupling. The plasma frequency is Drude's, unscreened. All electrons are taken to have one mean free path λ, which isn't calculated. Correlations that make electrons heavier are left out."], "structure": {"cell": {"a": 3.417, "c": 18.806}, "sites": [["Sc", "4e", 0, 0, 0.4113], ["Mg", "4e", 0, 0, 0.2007], ["Ag", "2a", 0, 0, 0]], "relaxed_in": "r²SCAN", "starting_structure": "a calculated one from the Alexandria database"}, "values": {"plasma_frequency_eV": 3.88, "rms_fermi_velocity_1e5_m_per_s": 4.36, "resistivity_times_mean_free_path_1e-16_ohm_m2": 15.4, "lowest_plasma_frequency_eV": 2.85, "highest_plasma_frequency_eV": 4.3, "resistivity_times_mean_free_path_along_best_axis_1e-16_ohm_m2": 13.1, "resistivity_times_mean_free_path_along_worst_axis_1e-16_ohm_m2": 23.8}, "ground_state": {"method": "r²SCAN", "program": "dft", "energy_above_hull_meV_per_atom": 17, "magnetic_order": "none"}, "notes_on_the_results": {"notes": ["The plasma frequency is 4.30 eV in the ab plane and 2.85 along c, with a root mean square of 3.88. On their own k-mesh, these sums have 0.66 states per eV and atom at the Fermi level.", "The resistivity times λ is 13.1 × 10⁻¹⁶ Ω m² in the ab plane and 23.8 along c, with a harmonic mean of 15.4."]}, "run_times": {"this_property": ["r²SCAN single point with band energies, 4 runs (5 atoms, 512 k-points): from 10 s (bands at 72 k-points) to 20 s (bands at 320 k-points) on 4 vCPUs (AMD EPYC), summing to 62 s.", "r²SCAN single point with band energies (5 atoms, 512 k-points, bands at 456 k-points): 14 s on 16 vCPUs (AMD EPYC).", "BoltzTraP2, band interpolation and Boltzmann transport, 3 runs (5 atoms, 5 bands): from 5 s (72 irreducible k-points) to 9 s (198 irreducible k-points) on 4 vCPUs (AMD EPYC), summing to 21 s.", "Together these used 9.3 vCPU-minutes."]}}